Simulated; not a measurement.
{"formula": "MgMn2C", "space_group": "P6_3/mmc", "property": "plasma frequency and Fermi velocity", "method": {"name": "r²SCAN", "program": "The DFT code and BoltzTraP2 26.3.1", "known_error": "In our tests on 28 metals, its plasma frequencies missed the measured ones by 13% in the median and were mostly too high, most of all in the magnets Fe and FeSn, at 1.7 and 2.6 times the measured."}, "notes": ["BoltzTraP2 interpolated the bands from 236 irreducible k-points. The sums over the Fermi surface are at 300 K, without spin–orbit coupling. The plasma frequency is Drude's, unscreened. All electrons are taken to have one mean free path λ, which isn't calculated. Correlations that make electrons heavier are left out.", "These are the figures of the magnetic order that is given, and can change much with that order.", "The remaining notes are on the crystal's structure and ground state.", "r²SCAN can give a metal moments that are too large, or that the real one lacks, and can choose the wrong order."], "structure": {"cell": {"a": 2.945, "c": 13.666}, "sites": [["Mg", "2c", "1/3", "2/3", 0.25], ["Mn", "4f", "1/3", "2/3", 0.5763], ["C", "2a", 0, 0, 0]], "relaxed_in": "r²SCAN", "starting_structure": "a calculated one from the Alexandria database"}, "values": {"plasma_frequency_eV": 2.82, "rms_fermi_velocity_1e5_m_per_s": 2.97, "resistivity_times_mean_free_path_1e-16_ohm_m2": 20.1, "lowest_plasma_frequency_eV": 1.44, "highest_plasma_frequency_eV": 3.31, "resistivity_times_mean_free_path_along_best_axis_1e-16_ohm_m2": 15.3, "resistivity_times_mean_free_path_along_worst_axis_1e-16_ohm_m2": 54.5}, "ground_state": {"method": "r²SCAN", "program": "dft", "energy_above_hull_meV_per_atom": 56, "magnetic_order": "antiferromagnetic"}, "notes_on_the_results": {"notes": ["The plasma frequency is 3.31 eV in the ab plane and 1.44 along c, with a root mean square of 2.82. On their own k-mesh, these sums have 0.45 states per eV and atom at the Fermi level.", "The resistivity times λ is 15.3 × 10⁻¹⁶ Ω m² in the ab plane and 54.5 along c, with a harmonic mean of 20.1."]}, "run_times": {"this_property": ["r²SCAN single point with band energies, 3 runs (8 atoms, 1,156 k-points, spin-polarised): from 8 s (bands at 236 k-points) to 20 s (bands at 320 k-points) on 16 vCPUs (AMD EPYC), summing to 39 s.", "BoltzTraP2, band interpolation and Boltzmann transport, 2 runs (8 atoms, 8 bands): 3 s (111 irreducible k-points) and 3 s (236 irreducible k-points) on 4 vCPUs (AMD EPYC).", "Together these used 11 vCPU-minutes."]}}